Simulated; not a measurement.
{"title": "The residual resistivity of amorphous Ta72Al18N10", "composition, at.%": {"Ta": 72.1, "Al": 17.9, "N": 10.0}, "series": ["The residual resistivity of amorphous Ta–Al–N with Ta:Al about 4:1", "The residual resistivity of amorphous Ta–Al–N with about 10 at.% N"], "method": "The Kubo–Greenwood formula, summed by our own script on the levels and velocities of plane-wave PAW DFT in VASP 6.6.1, in r²SCAN, PBEsol and LDA, all on structures that PBEsol relaxed at 520 eV on 2×2×2 k-points. Each method has one self-consistent run on each cell, on 8 other inequivalent k-points, at 400 eV, with a Gaussian smearing of 0.1 eV and the PBE PAW datasets N, Al and Ta. The runs have no spin, and no moments were tried. A periodic cell conducts perfectly by itself, so each one's conductivity, as a mean over directions, was summed with an added scattering rate η of 0.1 to 0.5 eV (a Lorentzian's half width), and fitted to 1/(ρ + aη) + cη. The result is the cells' mean ρ, and the extrapolation is our own. The atoms are at rest, so it leaves out phonons, as well as grain boundaries, surfaces, spin–orbit coupling and localisation beyond the cell.", "structures found by": "Three glasses of 140 atoms in a cube were quenched on the learned potential PET-MAD-XS, which has no spin, with every mass set to 40 u. Each random packing was held at 4200 K for 4 ps, cooled to 1260 K at a fixed volume, in 20 ps, and then further at zero pressure. The learned potential PET-MAD relaxed its atoms, and PBEsol then relaxed those and its volume. That is a far faster quench than any real one, and a deposited film may be less dense, differently ordered, partly crystalline or of several phases.", "our tests": "We haven't tested the size of the glass's cell, or the speed of its quench.", "lab check": "This method missed its lab check on glasses. r²SCAN (or PBEsol, for one with moments) was off by a factor of 1.5 on average, where our limit for passing is 1.35, against the measured resistivities of 14 amorphous alloys of transition metals with Si, Al or N. It was too low for 12 of them, and sevenfold too low for the richest in Si. It also put two of Ti with Si in the wrong order, among three pairs that differ only in composition. All were of two elements, only one had N, and none had Cu, Ru, Rh, Ir, B, C, O or two transition metals.", "results": {"r²SCAN": {"the residual resistivity, in µΩ·cm": 173, "the same from each cell alone, µΩ·cm": [176, 180, 163], "the same from η of 0.2 to 0.6 eV, µΩ·cm": 172, "states at the Fermi level, per eV and atom": 0.58}, "PBEsol": {"the residual resistivity, in µΩ·cm": 160, "the same from each cell alone, µΩ·cm": [162, 166, 150], "the same from η of 0.2 to 0.6 eV, µΩ·cm": 160, "states at the Fermi level, per eV and atom": 0.64}, "LDA": {"the residual resistivity, in µΩ·cm": 155, "the same from each cell alone, µΩ·cm": [158, 162, 146], "the same from η of 0.2 to 0.6 eV, µΩ·cm": 155, "states at the Fermi level, per eV and atom": 0.65}}, "the methods' range, as % of their mean": 11, "each element's rough share of the states at the Fermi level within the atoms' spheres, in r²SCAN, %": {"Ta": 97, "Al": 2, "N": 1}, "the relaxed cells, in PBEsol": {"density, g/cm³": 13.9, "shortest and typical distance from an atom of the first element to the nearest of the second, Å": {"N–N": [2.91, 3.52], "N–Al": [1.95, 3.35], "N–Ta": [1.99, 2.09], "Al–Al": [2.5, 2.68], "Al–Ta": [2.51, 2.66], "Ta–Ta": [2.52, 2.73]}}, "the first cell": {"vectors, Å": [[13.182, 0.0, 0.0], [0.0, 13.182, 0.0], [0.0, 0.0, 13.182]], "atoms, Å": [["N", 11.74, 5.25, 3.07], ["N", 0.49, 11.96, 8.24], ["N", 7.79, 5.08, 2.37], ["N", 1.34, 6.08, 0.59], ["N", 6.34, 9.0, 8.3], ["N", 10.68, 8.78, 2.13], ["N", 12.37, 5.09, 6.2], ["N", 4.86, 5.25, 7.83], ["N", 12.18, 1.04, 9.99], ["N", 7.27, 0.8, 1.05], ["N", 11.44, 10.42, 9.99], ["N", 9.74, 7.0, 8.58], ["N", 6.48, 3.91, 11.13], ["N", 10.67, 8.48, 5.23], ["Al", 12.83, 12.03, 1.77], ["Al", 2.54, 11.37, 7.99], ["Al", 6.96, 0.37, 8.22], ["Al", 9.04, 4.72, 5.64], ["Al", 7.23, 11.84, 6.16], ["Al", 0.83, 10.31, 5.59], ["Al", 12.99, 7.54, 10.06], ["Al", 7.77, 0.74, 4.11], ["Al", 8.38, 10.87, 3.82], ["Al", 4.15, 6.8, 10.38], ["Al", 8.95, 4.4, 0.8], ["Al", 10.66, 0.25, 11.39], ["Al", 1.05, 1.91, 4.88], ["Al", 0.35, 8.32, 3.72], ["Al", 8.66, 8.46, 11.85], ["Al", 11.15, 4.82, 12.41], ["Al", 6.31, 7.14, 11.72], ["Al", 2.01, 4.45, 4.27], ["Al", 5.61, 2.67, 8.0], ["Al", 11.34, 0.93, 0.55], ["Al", 5.21, 13.08, 4.12], ["Al", 3.22, 2.61, 6.38], ["Al", 1.58, 0.2, 2.9], ["Al", 5.72, 2.27, 5.38], ["Al", 10.86, 11.36, 0.08], ["Ta", 1.07, 9.11, 11.89], ["Ta", 9.03, 1.86, 1.83], ["Ta", 11.42, 9.14, 11.64], ["Ta", 1.21, 0.33, 7.09], ["Ta", 3.45, 5.63, 6.31], ["Ta", 7.86, 0.33, 10.67], ["Ta", 4.74, 4.78, 12.09], ["Ta", 12.37, 2.37, 11.57], ["Ta", 6.33, 9.14, 0.3], ["Ta", 0.97, 4.15, 7.08], ["Ta", 0.68, 4.14, 13.18], ["Ta", 4.16, 9.84, 2.14], ["Ta", 11.33, 10.13, 3.8], ["Ta", 12.44, 3.88, 4.47], ["Ta", 11.56, 3.64, 1.6], ["Ta", 4.97, 7.73, 4.98], ["Ta", 5.46, 9.47, 10.3], ["Ta", 5.06, 2.19, 10.69], ["Ta", 11.51, 6.56, 4.82], ["Ta", 9.59, 11.11, 10.79], ["Ta", 3.91, 2.47, 0.36], ["Ta", 5.03, 10.53, 4.69], ["Ta", 10.36, 7.24, 0.72], ["Ta", 7.79, 2.89, 9.77], ["Ta", 2.01, 11.05, 0.54], ["Ta", 3.27, 4.45, 9.05], ["Ta", 9.56, 10.08, 6.19], ["Ta", 9.35, 7.27, 6.53], ["Ta", 5.79, 0.34, 12.73], ["Ta", 2.05, 6.26, 11.78], ["Ta", 12.44, 9.36, 1.16], ["Ta", 6.6, 11.85, 1.81], ["Ta", 5.05, 12.43, 9.98], ["Ta", 3.58, 2.12, 3.61], ["Ta", 2.74, 8.71, 6.44], ["Ta", 8.24, 5.22, 11.59], ["Ta", 9.92, 12.73, 5.13], ["Ta", 12.19, 1.37, 3.02], ["Ta", 0.83, 6.48, 5.69], ["Ta", 10.03, 2.38, 4.43], ["Ta", 1.9, 8.03, 1.25], ["Ta", 0.07, 2.42, 8.82], ["Ta", 11.83, 1.27, 6.32], ["Ta", 7.0, 2.71, 12.78], ["Ta", 10.45, 6.7, 10.55], ["Ta", 0.21, 10.14, 9.24], ["Ta", 10.61, 4.04, 9.96], ["Ta", 0.02, 11.79, 12.07], ["Ta", 3.01, 1.56, 8.93], ["Ta", 9.33, 8.12, 3.57], ["Ta", 8.8, 4.98, 8.32], ["Ta", 12.27, 8.63, 6.67], ["Ta", 8.95, 9.87, 1.14], ["Ta", 2.75, 8.83, 9.37], ["Ta", 6.56, 5.49, 6.58], ["Ta", 8.43, 2.18, 6.64], ["Ta", 3.76, 8.53, 12.5], ["Ta", 9.72, 5.29, 3.15], ["Ta", 8.71, 12.95, 0.05], ["Ta", 3.04, 5.09, 1.47], ["Ta", 7.48, 3.56, 3.88], ["Ta", 2.82, 7.07, 3.7], ["Ta", 4.52, 0.11, 6.88], ["Ta", 5.94, 1.72, 2.27], ["Ta", 7.16, 11.1, 11.84], ["Ta", 6.13, 5.2, 9.48], ["Ta", 9.62, 2.54, 12.19], ["Ta", 11.08, 3.65, 7.1], ["Ta", 4.93, 10.37, 7.4], ["Ta", 0.38, 5.84, 2.49], ["Ta", 12.84, 12.5, 4.53], ["Ta", 12.0, 11.46, 6.79], ["Ta", 4.92, 7.05, 1.81], ["Ta", 7.73, 6.88, 1.13], ["Ta", 7.71, 7.59, 9.07], ["Ta", 6.01, 4.46, 1.53], ["Ta", 7.09, 8.79, 6.23], ["Ta", 11.73, 12.35, 9.27], ["Ta", 2.76, 10.94, 10.79], ["Ta", 6.7, 8.99, 3.01], ["Ta", 4.77, 4.75, 4.0], ["Ta", 7.15, 6.39, 3.96], ["Ta", 1.7, 10.58, 3.13], ["Ta", 2.11, 2.88, 11.23], ["Ta", 3.12, 0.28, 11.88], ["Ta", 1.01, 0.05, 10.01], ["Ta", 0.95, 1.02, 0.23], ["Ta", 4.65, 11.16, 12.76], ["Ta", 2.81, 12.1, 5.18], ["Ta", 10.28, 1.68, 9.03], ["Ta", 4.88, 7.47, 7.95], ["Ta", 3.84, 12.96, 1.66], ["Ta", 10.38, 9.11, 8.73], ["Ta", 10.16, 12.52, 2.52], ["Ta", 7.54, 10.77, 8.87], ["Ta", 11.74, 6.24, 7.9], ["Ta", 1.64, 6.7, 8.33], ["Ta", 0.1, 4.86, 10.26], ["Ta", 12.77, 6.92, 12.78], ["Ta", 9.5, 12.48, 7.79], ["Ta", 1.38, 2.87, 2.24]]}, "run_times": ["melting and quenching, on the learned potential PET-MAD-XS, 3 runs (140 atoms): 1,408 to 1,427 s each on 4 vCPUs (AMD EPYC).", "relaxations with the learned potential PET-MAD, and not DFT, 3 runs (140 atoms): 48 to 54 s each on 4 vCPUs (AMD EPYC).", "PBEsol relaxation, in VASP, 5 runs (140 atoms): 964 to 2,832 s each on 32 vCPUs (AMD EPYC, Intel Xeon).", "r²SCAN single point with optical matrix elements, in VASP, 3 runs (140 atoms): 688 to 1,014 s each on 32 vCPUs (AMD EPYC).", "PBEsol single point with optical matrix elements, in VASP, 3 runs (140 atoms): 486 to 638 s each on 32 vCPUs (AMD EPYC, Intel Xeon).", "LDA single point with optical matrix elements, in VASP, 3 runs (140 atoms): 662 to 779 s each on 32 vCPUs (AMD EPYC)."]}